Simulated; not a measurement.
{"formula": "C16H12N2O5Pb", "space_group": "C2/c", "property": "Bader charges", "method": {"name": "r²SCAN+rVV10, with Bader's analysis of the density", "program": "our DFT code", "known_error": "In our tests on over 100 crystals, our DFT code's and VASP's mean charges of an element differed by 0.01 e in the median, and by about 0.3 e at most, in perchlorates, where our DFT code's match a calculation with all the electrons."}, "notes": ["Sites are numbered by element in the order of the structure's list, and are given only where an element's atoms differ by 0.05 e or more.", "A Bader charge is not an oxidation state: in a salt it's usually smaller, and in an alloy it also counts how the atoms share the space.", "Our own script averages the atoms' charges, and gives any maximum of the density on a bond between two like atoms of a non-metal or metalloid to those atoms.", "The values leave out spin–orbit coupling.", "The remaining notes are on the crystal's structure and ground state.", "The gap in r²SCAN+rVV10 is typically 20 to 30% too narrow, by our tests."], "values": {"mean_charges_e": {"N": -1.32, "H": 0.08, "Pb": 1.45, "C": 0.4, "O": -1.25}, "charges_of_unlike_sites_e": {"H1": 0.11, "H2": 0.06, "H3": 0.1, "H4": 0.14, "H5": 0.04, "H6": 0.05, "C1": 0.53, "C2": -0.03, "C3": -0.01, "C4": 0.51, "C5": 0.57, "C6": -0.03, "C7": -0.03, "C8": 1.73, "O1": -1.14, "O2": -1.3, "O3": -1.26}, "mean_basin_volumes_Å3": {"N": 13.8, "H": 6.7, "Pb": 22.7, "C": 9.5, "O": 15.9}}, "structure": {"cell": {"a": 10.098, "b": 19.584, "c": 8.707, "beta": 118.17}, "sites": [["N", "8f", 0.0544, 0.1447, 0.4273], ["H", "8f", 0.0569, 0.378, 0.4133], ["H", "8f", 0.0742, 0.4764, 0.9114], ["H", "8f", 0.1307, 0.0945, 0.659], ["H", "8f", 0.1433, 0.3147, 0.6839], ["H", "8f", 0.1715, 0.3996, 0.9959], ["H", "8f", 0.1905, 0.2014, 0.8378], ["Pb", "4e", 0, 0.0347, 0.25], ["C", "8f", 0.0292, 0.2051, 0.3429], ["C", "8f", 0.0296, 0.3311, 0.3382], ["C", "8f", 0.0595, 0.2683, 0.4321], ["C", "8f", 0.1162, 0.4303, 0.8769], ["C", "8f", 0.1104, 0.1446, 0.5987], ["C", "8f", 0.1195, 0.2666, 0.6145], ["C", "8f", 0.1446, 0.2046, 0.6976], ["C", "8f", 0.2353, 0.4504, 0.8241], ["O", "4e", 0, 0.6094, 0.25], ["O", "8f", 0.1599, 0.0118, 0.0705], ["O", "8f", 0.2268, 0.4276, 0.6854]], "relaxed_in": "r²SCAN+rVV10", "starting_structure": "a measured one from the Crystallography Open Database"}, "ground_state": {"method": "r²SCAN+rVV10", "program": "our DFT code", "energy_above_hull_meV_per_atom": 200, "magnetic_order": "none"}, "notes_on_the_results": {"notes": ["The basins leave out 5% of the cell, where the density is under 0.001 electrons per bohr³."]}, "run_times": {"this_property": ["Our DFT code, r²SCAN+rVV10 single point with Bader charges (72 atoms, 48 k-points): 52 s on 16 vCPUs (AMD EPYC)."]}}